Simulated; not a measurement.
{"formula": "Ag6CuF8", "space_group": "C2/m", "property": "relaxed structure and formation energy", "method": {"name": "r²SCAN", "program": "dft", "known_error": "On oxides and halides in our tests, it missed measured formation enthalpies by 0.07 eV per atom and volumes by 1% on average. Its competing phases and elements may have used any of our builds. Put on one zero, their energies agreed within 0.13 meV per atom in nine of ten, but about one magnetic run in fifty ended in another state."}, "notes": ["A learned potential took the relaxation's first steps, and DFT finished it. No distortion of lower symmetry was looked for, except any that an order of spins or orbitals brings, so the crystal may be unstable against one.", "The hull is built from a list of measured and predicted phases of these elements, in the same method. Most of those were relaxed by a learned potential and then loosely by DFT, which in a few left the potential's cell as it was.", "In our tests the cohesive energies of 22 transition metals missed by 0.4 eV per atom on average, and a compound carries its elements' errors in proportion.", "A label such as Ag1 counts that element's sites, in the structure's order.", "The formation energy is relative to fcc Ag, fcc Cu and F₂ molecules.", "Our list of phases has no other structure of this formula, so none was compared.", "r²SCAN can choose the wrong magnetic order, or give one to a crystal that really has none."], "caution": "Some of these results are doubtful; see the notes after them.", "values": {"formation_energy_eV_per_atom": -1.251, "energy_above_hull_meV_per_atom": 50, "cohesive_energy_eV_per_atom": 3.13, "band_gap_eV": 0.31, "gap_is_direct": true, "least_direct_gap_eV": 0.31, "density_g_per_cm3": 6.73, "volume_Å3_per_atom": 14.19, "magnetic_order": "ferromagnetic", "kind_of_order_is_decided_in_this_method": false, "net_moment_μB_per_formula_unit": 1.0, "dimensions_of_bonding": 3, "is_polar": false, "nearest_neighbours_Å": {"Cu–F": 1.89, "Ag–F": 2.4}, "neighbours": {"Ag1": "7 F at 2.42 to 2.80 Å and 2 Ag at 2.85 and 2.92 Å", "Ag2": "6 F at 2.40 to 2.56 Å and 2 Ag at 2.82 and 2.95 Å [1 more F at 2.95 Å]", "Cu": "6 F (2 at 1.89 and 4 at 2.11 Å, the nearest two 180° apart) [CuF₆ octahedron, uneven bonds, angles 85 to 95°]", "F1": "6 Ag (2 at 2.43, 2 at 2.45 and 2 at 2.49 Å)", "F2": "1 Cu at 1.89 Å and 5 Ag at 2.50 to 2.80 Å", "F3": "1 Cu at 2.11 Å and 4 Ag at 2.40 to 2.56 Å"}, "shortest_distances_of_other_pairs_Å": {"Ag–Cu": 3.09}, "lowest_mixture_of_other_formulas": [{"formula": "AgF", "space_group": "P6_3/mmc", "share_of_atoms": 0.533, "formation_energy_eV_per_atom": -1.159, "structure_is_from": "our own calculations"}, {"formula": "Ag2CuF4", "space_group": "P2_1/c", "share_of_atoms": 0.467, "formation_energy_eV_per_atom": -1.465, "structure_is_from": "our own calculations"}], "energy_above_that_mixture_meV_per_atom": 50}, "structure": {"cell": {"a": 6.791, "b": 12.342, "c": 5.088, "beta": 93.37}, "sites": [["Ag", "4i", 0.3993, 0, 0.7382], ["Ag", "8j", 0.193, 0.2044, 0.2527], ["Cu", "2a", 0, 0, 0], ["F", "4h", 0, 0.3383, 0.5], ["F", "4i", 0.2324, 0, 0.2216], ["F", "8j", 0.1309, 0.1261, 0.7903]], "relaxed_in": "r²SCAN", "before_relaxation": {"source": "a calculated one from the Alexandria database", "space_group": "P-31m", "cell": {"a": 6.958, "c": 5.526}, "sites": [["Ag", "6k", 0.4052, 0, 0.2582], ["Cu", "1a", 0, 0, 0], ["F", "2d", "1/3", "2/3", 0.5], ["F", "6k", 0.2499, 0, 0.7994]]}}, "notes_on_the_results": {"notes": ["Another state ties with parallel spins, which are shown by convention.", "The lowest orders that were compared lie within 1 meV per magnetic atom of each other, so in this method the crystal would order only below about 10 K, if at all, unless other pairs of spins couple more strongly.", "The crystal's relaxation began in space group P-31m with 15 atoms in the primitive cell, and didn't keep that symmetry.", "Through its 7 F, Ag1 shares faces with 1 Ag and 1 Cu, edges with 9 Ag, and corners with 6 Ag and 2 Cu. Through its 6 F, Ag2 shares a face with 1 Cu, edges with 9 Ag, and corners with 5 Ag (Ag–F–Ag 97 to 166°) and 1 Cu. Through its 6 F, Cu shares faces with 6 Ag, and corners with 8 Ag.", "The AgF in the mixture lies 20 meV per atom below a measured form, which is in space group Fm-3m (COD 9008598).", "The magnetic order is undecided, since the lowest states are too close to rank with confidence.", "The starting structure's symmetry leaves electrons in a partly filled degenerate level, so strains that split it were tried too, and led to this state.", "The band gap is direct, at Γ. Both edges of the gap belong to the minority spin. The valence bands are as high at the zone-boundary point k = (0, 1, 0), to within 0.01 eV. Here k is in the reciprocal axes of the conventional cell.", "Without a U, the gap in r²SCAN of a compound with moments on an open d shell can be several times too narrow."]}, "run_times": {"relaxation_and_ground_state": ["The learned potential PET-MAD, first guess at the structure, which DFT may not use (15 atoms): 8 s on 4 vCPUs (Intel Xeon).", "r²SCAN single point, 10 runs (15 atoms, spin-polarised): from 22 s (96 k-points, light settings) to 60 s (175 k-points, light settings) on 4 vCPUs (AMD EPYC), summing to 6.5 min.", "r²SCAN single point, 4 runs (spin-polarised): from 14 s (15 atoms, 192 k-points, light settings) to 37 s (15 atoms, 490 k-points) on 16 vCPUs (AMD EPYC), summing to 1.7 min.", "r²SCAN relaxation (15 atoms, 162 k-points, spin-polarised, 8 steps): 1.8 min on 16 vCPUs (AMD EPYC).", "r²SCAN single point (15 atoms, 175 k-points, light settings): 10 s on 4 vCPUs (AMD EPYC).", "r²SCAN single point, 32 runs (spin-polarised): from 7 s (15 atoms, 90 k-points, light settings) to 41 s (30 atoms, 96 k-points, light settings) on 16 vCPUs (AMD EPYC), summing to 10 min.", "r²SCAN relaxation, 4 runs (spin-polarised): from 37 s (15 atoms, 162 k-points, 9 steps) to 76 s (30 atoms, 100 k-points, 9 steps) on 16 vCPUs (AMD EPYC), summing to 3.8 min.", "r²SCAN single point with band energies, 2 runs (15 atoms, 192 k-points, spin-polarised): 15 s (bands at 40 k-points) and 36 s (bands at 188 k-points) on 16 vCPUs (AMD EPYC).", "Together these used 5.3 vCPU-hours."]}}